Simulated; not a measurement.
{"formula": "ScPd4Ag3", "space_group": "I4/mmm", "property": "orbital make-up of the electronic states", "method": {"name": "r²SCAN, with Löwdin's projections of the states", "program": "our DFT code", "known_error": "In our tests on 61 crystals, our DFT code and VASP agreed within 0.05 eV on a centre and 1 point on a share nine times in ten, but another choice of orbitals often changes a share by 10 to 60% of itself, and typically moves a centre by 0.1 eV, or by 0.3 for an early metal's d and 0.7 for a metal's p."}, "notes": ["Our DFT code projects the states on free atoms' orbitals, made orthogonal by Löwdin's method, and our own script averages over energy, so counts and shares are approximate.", "A shell's centre is the mean energy of the middle 80% of its filled states, over all its element's atoms, and its marks are the means around their 10% and 90% points. Its count includes its share of the bonds, so a formally empty shell has one too.", "Energies are from the Fermi level, and states are counted down to −12 eV, or −17 for Sc 3d. A shell may have gaps between its marks, so its centre is a mean and needn't be a level. Weight in a distant band can pull a mark far out, and the centre too.", "Densities of states are of both spins, and are converged to about 5%, except beside narrow peaks and in dips. Those at the Fermi level are averaged over about 0.1 eV, so beside a steep edge they take in its tail.", "The d shell of Sc is wide enough to take in part of the neighbours' states, so its weight in the filled states and at the Fermi level can be too high."], "caution": "Some of these results are doubtful; see the notes after them.", "structure": {"cell": {"a": 4.167, "c": 14.94}, "sites": [["Sc", "2a", 0, 0, 0], ["Pd", "8g", 0, 0.5, 0.1222], ["Ag", "2b", 0, 0, 0.5], ["Ag", "4e", 0, 0, 0.2514]], "relaxed_in": "r²SCAN", "starting_structure": "a calculated one from the Alexandria database"}, "values": {"filled_shells": {"Sc 3d": {"electrons_per_atom": 1.7, "centre_eV": -2.92, "lower_mark_eV": -5.4, "upper_mark_eV": -0.8}, "Pd 4d": {"electrons_per_atom": 9.4, "centre_eV": -2.67, "lower_mark_eV": -4.8, "upper_mark_eV": -1.4}, "Ag 4d": {"electrons_per_atom": 9.8, "centre_eV": -4.7, "lower_mark_eV": -5.7, "upper_mark_eV": -2.5}}, "states_at_the_fermi_level_per_eV_per_atom": 0.36, "mean_states_per_eV_per_atom_in_ranges_from_the_fermi_level": {"−1.5 to 0 eV": 0.66, "−0.3 to 0 eV": 0.22, "0 to 0.3 eV": 0.35, "0 to 1.5 eV": 0.38}, "shares_at_the_fermi_level_percent": {"Pd 4d": 26, "Sc 3d": 11, "Ag 4d": 9, "the rest": 54}, "states_at_the_fermi_level_per_eV_per_atom_of_its_element": {"Sc 3d": 0.31, "Pd 4d": 0.18, "Ag 4d": 0.088}}, "ground_state": {"method": "r²SCAN", "program": "our DFT code", "energy_above_hull_meV_per_atom": 62, "magnetic_order": "none"}, "notes_on_the_results": {"notes": ["Within 1.5 eV of the Fermi level the density of states, per eV and atom and averaged over about 0.1 eV, is highest (1.93) at −1.35 eV. Within 1.5 eV of the Fermi level it is lowest (0.16) at −0.25 eV.", "The rest of the states lies in shells that aren't named, such as most elements' outer s, or in no orbital, as between the atoms. At the Fermi level it is so large that the named shells are a poor description. Most metals' empty p shells aren't projected on, so their neighbours' counts and shares take in part of that weight."]}, "run_times": {"this_property": ["Our DFT code, r²SCAN single point with density of states (8 atoms, 9×9×9 k-mesh, 16×16×16 k-mesh for the density of states): 23 s on 16 vCPUs (AMD EPYC)."]}}